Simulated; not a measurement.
{"formula": "Ca2Ru2GeSi", "space_group": "P4mm", "property": "Bader charges", "method": {"name": "r²SCAN, with Bader's analysis of the density", "program": "our DFT code", "known_error": "In our tests on over 100 crystals, our DFT code's and VASP's mean charges of an element differed by 0.01 e in the median, and by about 0.3 e at most, in perchlorates, where our DFT code's match a calculation with all the electrons."}, "notes": ["A Bader charge is not an oxidation state: in a salt it's usually smaller, and in an alloy it also counts how the atoms share the space.", "Our own script averages the atoms' charges, and gives any maximum of the density on a bond between two like atoms of a non-metal or metalloid to those atoms.", "Electrons between the atoms, as in an electride, count as an atom's unless the density has a maximum there."], "values": {"mean_charges_e": {"Ca": 1.35, "Ru": -0.89, "Ge": -0.69, "Si": -0.22}, "mean_basin_volumes_Å3": {"Ca": 15.2, "Ru": 20.3, "Ge": 26.8, "Si": 24.1}}, "structure": {"cell": {"a": 4.282, "c": 6.645}, "sites": [["Ca", "1a", 0, 0, 0], ["Ca", "1b", 0.5, 0.5, 0.3661], ["Ru", "2c", 0.5, 0, 0.6868], ["Ge", "1a", 0, 0, 0.4971], ["Si", "1b", 0.5, 0.5, 0.8485]], "relaxed_in": "r²SCAN", "starting_structure": "a calculated one from the Open Quantum Materials Database"}, "ground_state": {"method": "r²SCAN", "program": "our DFT code", "energy_above_hull_meV_per_atom": 0, "magnetic_order": "none"}, "run_times": {"this_property": ["Our DFT code, r²SCAN single point with Bader charges (6 atoms, 720 k-points): 29 s on 4 vCPUs (AMD EPYC)."]}}